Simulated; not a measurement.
{"formula": "BaMg4Ge2", "space_group": "P4_2/mnm", "property": "electric field gradients and quadrupole couplings", "method": {"name": "r²SCAN", "program": "dft", "known_error": "In our tests on 74 crystals, 83 quadrupole couplings of various elements lay typically 10% from the measured ones, and within 25% four times in five, though small ones can be far off."}, "notes": ["The gradients are for atoms at rest. Vzz is the tensor's principal value of largest size. A coupling is the size of eQVzz/h, for the isotope's tabulated quadrupole moment Q (Stone, IAEA, INDC(NDS)-0833, 2021)."], "caution": "Some of these results are doubtful; see the notes after them.", "values": {"sites": {"Ba": {"Vzz_1e21_V_per_m2": 2.88, "asymmetry": 0.92, "isotope": "137Ba", "quadrupole_coupling_size_MHz": 16.5, "highest_NQR_line_MHz": 9.31}, "Mg": {"Vzz_1e21_V_per_m2": 0.73, "asymmetry": 0.46, "Vzz_axis": "at right angles to c", "isotope": "25Mg", "quadrupole_coupling_size_MHz": 3.49, "highest_NQR_line_MHz": 1.01}, "Ge": {"Vzz_1e21_V_per_m2": 7.46, "asymmetry": 0.37, "isotope": "73Ge", "quadrupole_coupling_size_MHz": 35.4, "highest_NQR_line_MHz": 5.83}}}, "structure": {"cell": {"a": 8.763, "c": 4.414}, "sites": [["Ba", "2a", 0, 0, 0], ["Mg", "8i", 0.164, 0.5864, 0], ["Ge", "4f", 0.2826, 0.2826, 0]], "relaxed_in": "r²SCAN", "starting_structure": "a calculated one from the Alexandria database"}, "ground_state": {"method": "r²SCAN", "program": "dft", "energy_above_hull_meV_per_atom": 51, "magnetic_order": "none"}, "notes_on_the_results": {"notes": ["At Ba and Ge, a coarser mesh of k-points may change the gradient by up to a quarter, or by 0.04 × 10²¹ V/m² where it is small.", "Where the asymmetry is near 1, Vzz's sign and axis say little."]}, "run_times": {"this_property": ["r²SCAN single point with electric field gradients (14 atoms, 576 k-points): 11 s on 16 vCPUs (AMD EPYC).", "r²SCAN single point with electric field gradients (14 atoms, 252 k-points): 22 s on 4 vCPUs (AMD EPYC).", "Together these used 4.4 vCPU-minutes."]}}